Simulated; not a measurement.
{"formula": "C12H6O4·2H2O", "space_group": "P-1", "property": "orbital make-up of the electronic states", "method": {"name": "r²SCAN+rVV10, with Löwdin's projections of the states", "program": "our DFT code", "known_error": "In our tests on 61 crystals, our DFT code and VASP agreed within 0.05 eV on a centre and 1 point on a share nine times in ten, but another choice of orbitals often changes a share by 10 to 60% of itself, and typically moves a centre by 0.1 eV, or by 0.3 for an early metal's d and 0.7 for a metal's p."}, "notes": ["Our DFT code projects the states on free atoms' orbitals, made orthogonal by Löwdin's method, and our own script averages over energy, so counts and shares are approximate.", "A shell's centre is the mean energy of the middle 80% of its filled states, over all its element's atoms, and its marks are the means around their 10% and 90% points. Its count includes its share of the bonds, so a formally empty shell has one too.", "What a shell has below the lowest energy that is counted, as in the 2s bands of N, O and F, is left out, so its count can be short.", "Energies are from the valence-band top, and states are counted down to −12 eV. A shell may have gaps between its marks, so its centre is a mean and needn't be a level. Weight in a distant band can pull a mark far out, and the centre too.", "The shares of the highest filled and the lowest empty state are means over any states that are degenerate with them. Those within 0.3 eV can differ, since a flatter band nearby can outweigh that state.", "The rest of the states lies in shells that aren't named, such as most elements' outer s, or in no orbital, as between the atoms.", "The remaining notes are on the crystal's structure and ground state.", "In a crystal of molecules, the gap in r²SCAN+rVV10 was typically 35 to 45% narrower than by G₀W₀ in our tests."], "values": {"filled_shells": {"C 2p": {"electrons_per_atom": 2.6, "centre_eV": -4.37, "lower_mark_eV": -9.3, "upper_mark_eV": -0.7}, "H 1s": {"electrons_per_atom": 0.5, "centre_eV": -6.35, "lower_mark_eV": -9.4, "upper_mark_eV": -3.2}, "O 2p": {"electrons_per_atom": 4.7, "centre_eV": -3.9, "lower_mark_eV": -7.9, "upper_mark_eV": -1.3}}, "shares_within_0.3_eV_of_the_valence_band_top_percent": {"C 2p": 90, "O 2p": 9, "the rest": 1}, "shares_within_0.3_eV_of_the_conduction_band_bottom_percent": {"C 2p": 82, "O 2p": 15, "the rest": 3}, "shares_of_the_highest_filled_state_percent": {"C 2p": 91, "O 2p": 8, "the rest": 1}, "shares_of_the_lowest_empty_state_percent": {"C 2p": 82, "O 2p": 15, "the rest": 3}}, "structure": {"cell": {"a": 3.609, "b": 6.086, "c": 12.569, "alpha": 100.31, "beta": 87.88, "gamma": 96.18}, "sites": [["C", "2i", 0.0366, 0.4553, 0.1042], ["C", "2i", 0.1161, 0.7119, 0.9758], ["C", "2i", 0.153, 0.6696, 0.0809], ["C", "2i", 0.2993, 0.8409, 0.1642], ["C", "2i", 0.4363, 0.842, 0.677], ["C", "2i", 0.4171, 0.9873, 0.237], ["H", "2i", -0.022, 0.2804, 0.5143], ["H", "2i", 0.0698, 0.4239, 0.185], ["H", "2i", 0.1958, 0.1701, 0.5916], ["H", "2i", 0.2098, 0.8761, 0.9571], ["H", "2i", 0.3481, 0.5152, 0.6331], ["O", "2i", 0.117, 0.3135, 0.5812], ["O", "2i", 0.2674, 0.8879, 0.6014], ["O", "2i", 0.496, 0.6397, 0.6874]], "relaxed_in": "r²SCAN+rVV10", "starting_structure": "a measured one from the Crystallography Open Database"}, "ground_state": {"method": "r²SCAN+rVV10", "program": "our DFT code", "energy_above_hull_meV_per_atom": 294, "magnetic_order": "none"}, "notes_on_the_results": {"notes": ["The remaining notes are on the crystal's structure and ground state.", "Its volume ends 11% smaller than in the measured structure from which it began. The calculation leaves out thermal and zero-point expansion."]}, "run_times": {"this_property": ["Our DFT code, r²SCAN+rVV10 single point with density of states (28 atoms, 105 k-points, 800-point k-mesh for the density of states): 46 s on 16 vCPUs (AMD EPYC)."]}}